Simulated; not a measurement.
{"formula": "SrLa2Te4", "space_group": "Cmcm", "property": "infrared spectrum", "method": {"name": "r²SCAN+rVV10, from the harmonic vibrations at Γ and the Born charges, with the response to a field in r²SCAN", "program": "dft", "known_error": "In our tests of r²SCAN on 200 measured infrared and Raman lines of 41 crystals, half of the frequencies were within 1.6% and nine in ten within 7%, soft ones worst, but no intensity was compared with a measurement."}, "notes": ["By symmetry, the optical modes are 6Ag + 4B1g + 2B2g + 6B3g, seen in Raman spectra alone; 7B1u + 7B2u + 4B3u, seen in infrared spectra alone; and 3Au, seen in neither.", "Only a few kinds of bond are examined in naming a mode's motion, so it may also stretch others.", "The lines are at their harmonic, transverse frequencies, and a negative one is imaginary. Stability away from Γ wasn't calculated. Intensities are areas, averaged over directions and for a mole of the formula as it's written. A relative one has the largest as 100, and is null where symmetry forbids the line. Brackets give the direction of the field that is absorbed. Only the main shares of the kinetic energy are given.", "The values leave out spin–orbit coupling.", "The remaining notes are on the crystal's structure and ground state.", "Without spin–orbit coupling, a narrow gap in r²SCAN+rVV10 of a compound of Sb, Te, Hg or Tl can be too wide as well as too narrow.", "With spin–orbit coupling a gap in r²SCAN+rVV10 is usually too narrow, so it needn't be nearer the real one than the gap without."], "caution": "Some of these results are doubtful; see the notes after them.", "structure": {"cell": {"a": 4.563, "b": 15.027, "c": 15.546}, "sites": [["Sr", "4c", 0, 0.1147, 0.25], ["La", "8f", 0, 0.3655, 0.0701], ["Te", "4a", 0, 0, 0], ["Te", "4c", 0, 0.4587, 0.25], ["Te", "8f", 0, 0.2745, 0.6204]], "relaxed_in": "r²SCAN+rVV10", "starting_structure": "a calculated one from the Alexandria database"}, "values": {"infrared_active_lines": 18, "strongest_line_cm-1": 119, "its_intensity_km_per_mol": 599, "total_intensity_km_per_mol": 1664, "highest_polar_longitudinal_frequency_cm-1": 173, "lines": [{"frequency_cm-1": -18, "symmetry": "B1u (∥ c)", "relative_intensity": 4, "raman_active": false, "kinetic_energy": "Te 62%, Sr 19%, La 18%"}, {"frequency_cm-1": 25, "symmetry": "Au", "relative_intensity": null, "raman_active": false, "kinetic_energy": "Te 51%, La 49%"}, {"frequency_cm-1": 37, "symmetry": "B2u (∥ b)", "relative_intensity": 2, "raman_active": false, "kinetic_energy": "Te 94%"}, {"frequency_cm-1": 38, "symmetry": "B1g", "relative_intensity": null, "raman_active": true, "kinetic_energy": "Te 70%, Sr 27%"}, {"frequency_cm-1": 46, "symmetry": "B1u (∥ c)", "relative_intensity": 4, "raman_active": false, "kinetic_energy": "Te 67%, La 30%"}, {"frequency_cm-1": 46, "symmetry": "B3u (∥ a)", "relative_intensity": 1, "raman_active": false, "kinetic_energy": "Te 66%, La 18%, Sr 16%"}, {"frequency_cm-1": 47, "symmetry": "Ag", "relative_intensity": null, "raman_active": true, "kinetic_energy": "Te 55%, Sr 30%, La 15%"}, {"frequency_cm-1": 51, "symmetry": "B3g", "relative_intensity": null, "raman_active": true, "kinetic_energy": "Te 49%, La 39%"}, {"frequency_cm-1": 60, "symmetry": "B2u (∥ b)", "relative_intensity": 0, "raman_active": false, "kinetic_energy": "Te 63%, La 34%"}, {"frequency_cm-1": 62, "symmetry": "B3g", "relative_intensity": null, "raman_active": true, "kinetic_energy": "Sr 59%, Te 33%"}, {"frequency_cm-1": 64, "symmetry": "B2g", "relative_intensity": null, "raman_active": true, "kinetic_energy": "La 56%, Te 44%"}, {"frequency_cm-1": 65, "symmetry": "B1g", "relative_intensity": null, "raman_active": true, "kinetic_energy": "Te 50%, La 49%"}, {"frequency_cm-1": 74, "symmetry": "B1u (∥ c)", "relative_intensity": 9, "raman_active": false, "kinetic_energy": "Sr 66%, Te 27%", "motion": "stretches Sr–Te"}, {"frequency_cm-1": 75, "symmetry": "Ag", "relative_intensity": null, "raman_active": true, "kinetic_energy": "Te 77%, La 22%"}, {"frequency_cm-1": 86, "symmetry": "B2u (∥ b)", "relative_intensity": 2, "raman_active": false, "kinetic_energy": "Te 74%, Sr 21%"}, {"frequency_cm-1": 90, "symmetry": "B3g", "relative_intensity": null, "raman_active": true, "kinetic_energy": "Te 75%, La 16%"}, {"frequency_cm-1": 96, "symmetry": "B3u (∥ a)", "relative_intensity": 2, "raman_active": false, "kinetic_energy": "Te 80%"}, {"frequency_cm-1": 96, "symmetry": "B1u (∥ c)", "relative_intensity": 5, "raman_active": false, "kinetic_energy": "Te 83%, La 16%", "motion": "stretches La–Te"}, {"frequency_cm-1": 98, "symmetry": "Au", "relative_intensity": null, "raman_active": false, "kinetic_energy": "Te 91%"}, {"frequency_cm-1": 101, "symmetry": "B3g", "relative_intensity": null, "raman_active": true, "kinetic_energy": "Te 61%, La 23%, Sr 16%"}, {"frequency_cm-1": 102, "symmetry": "B1g", "relative_intensity": null, "raman_active": true, "kinetic_energy": "Te 39%, La 36%, Sr 25%", "motion": "stretches La–Te"}, {"frequency_cm-1": 103, "symmetry": "Ag", "relative_intensity": null, "raman_active": true, "kinetic_energy": "Te 81%, La 19%"}, {"frequency_cm-1": 107, "symmetry": "B2g", "relative_intensity": null, "raman_active": true, "kinetic_energy": "Te 56%, La 44%", "motion": "stretches La–Te"}, {"frequency_cm-1": 113, "symmetry": "B3u (∥ a)", "relative_intensity": 0, "raman_active": false, "kinetic_energy": "Te 48%, Sr 47%", "motion": "stretches Sr–Te"}, {"frequency_cm-1": 114, "symmetry": "B1u (∥ c)", "relative_intensity": 0, "raman_active": false, "kinetic_energy": "Te 84%, La 15%", "motion": "stretches La–Te"}, {"frequency_cm-1": 116, "symmetry": "B2u (∥ b)", "relative_intensity": 43, "raman_active": false, "kinetic_energy": "Te 61%, Sr 28%", "motion": "stretches Sr–Te"}, {"frequency_cm-1": 117, "symmetry": "Au", "relative_intensity": null, "raman_active": false, "kinetic_energy": "Te 58%, La 42%", "motion": "stretches La–Te"}, {"frequency_cm-1": 117, "symmetry": "B1g", "relative_intensity": null, "raman_active": true, "kinetic_energy": "Sr 48%, Te 41%", "motion": "stretches Sr–Te"}, {"frequency_cm-1": 119, "symmetry": "Ag", "relative_intensity": null, "raman_active": true, "kinetic_energy": "Sr 63%, Te 36%", "motion": "stretches Sr–Te"}, {"frequency_cm-1": 119, "symmetry": "B3u (∥ a)", "relative_intensity": 100, "raman_active": false, "kinetic_energy": "Te 47%, La 37%, Sr 15%", "motion": "stretches La–Te"}, {"frequency_cm-1": 121, "symmetry": "B2u (∥ b)", "relative_intensity": 17, "raman_active": false, "kinetic_energy": "La 49%, Te 26%, Sr 25%", "motion": "stretches La–Te"}, {"frequency_cm-1": 123, "symmetry": "B2u (∥ b)", "relative_intensity": 25, "raman_active": false, "kinetic_energy": "Te 83%", "motion": "stretches La–Te"}, {"frequency_cm-1": 129, "symmetry": "Ag", "relative_intensity": null, "raman_active": true, "kinetic_energy": "La 66%, Te 34%", "motion": "stretches La–Te"}, {"frequency_cm-1": 135, "symmetry": "B1u (∥ c)", "relative_intensity": 37, "raman_active": false, "kinetic_energy": "La 55%, Te 44%", "motion": "stretches La–Te"}, {"frequency_cm-1": 138, "symmetry": "B1u (∥ c)", "relative_intensity": 25, "raman_active": false, "kinetic_energy": "Te 74%, La 26%", "motion": "stretches La–Te"}, {"frequency_cm-1": 141, "symmetry": "B3g", "relative_intensity": null, "raman_active": true, "kinetic_energy": "La 77%, Te 23%", "motion": "stretches La–Te"}, {"frequency_cm-1": 151, "symmetry": "Ag", "relative_intensity": null, "raman_active": true, "kinetic_energy": "La 76%, Te 17%", "motion": "stretches La–Te"}, {"frequency_cm-1": 158, "symmetry": "B2u (∥ b)", "relative_intensity": 2, "raman_active": false, "kinetic_energy": "La 60%, Te 40%", "motion": "stretches La–Te"}, {"frequency_cm-1": 158, "symmetry": "B3g", "relative_intensity": null, "raman_active": true, "kinetic_energy": "Te 59%, La 36%", "motion": "stretches La–Te"}]}, "ground_state": {"method": "r²SCAN+rVV10", "program": "dft", "energy_above_hull_meV_per_atom": 75, "magnetic_order": "none"}, "notes_on_the_results": {"notes": ["The Born charges, as means over directions and each element's atoms, are 2.70 for Sr, 4.05 for La and −2.70 for Te. A line's dipole needn't follow from the mean Born charges, since their principal values run from −3.94 to −1.38 for Te.", "The lowest vibration at Γ, at 18i cm⁻¹, is too near zero to tell whether the crystal would distort.", "The remaining notes are on the crystal's structure and ground state.", "The crystal lies 75 meV per atom above another structure of this formula, one built by analogy in space group I-42d."]}, "run_times": {"this_property": ["r²SCAN+rVV10 finite-difference Γ-point phonons with their ground state, 2 runs (14 atoms): 3.7 min (48 k-points) and 36 min (192 k-points) on 16 vCPUs (Intel Xeon).", "r²SCAN DFPT permittivity and Born charges with their ground state (14 atoms, 48 k-points, further k-points of its own for the field's response): 5.7 min on 16 vCPUs (Intel Xeon).", "Together these used 12 vCPU-hours."]}}